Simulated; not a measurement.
{"case": "Sb in place of Si at the interface of NiSi₂(111) on Si(111), type A", "method": "The results below are calculated by density functional theory, and not measured. Each follows the name of its functional. The learned potential PET-MAD relaxed 153 starting structures. From its lowest and displacements of the best, r²SCAN in our DFT code (PAW, 500 eV, Gaussian smearing of 0.1 eV) relaxed 16 to 0.02 eV/Å on a shifted 3×3 k-mesh, and gave the listed sites' values on 6×6. The slab has a dipole correction. Its two ends are held, at the distance that PET-MAD's relaxation or else the clean cell gave, unless r²SCAN's stress across it was over 0.3 GPa and so reset that. HSE06, also in our DFT code, ran on the whole cell at r²SCAN's structures. Its value is its difference from r²SCAN on 4×4, added to r²SCAN's. Taking that on 3×3 instead moves the energies and shifts that are given by up to 0.03 eV. For 1 of HSE06's sites our DFT code warned that a state with a gap or unpaired electrons might lie lower, which wasn't pursued. Band edges are the bulk crystal's in the same functional, placed in the cell by the potential at its atoms. For the lower density, only each region's lowest site, and any undistorted rival of a distorted one, were relaxed again by r²SCAN in a wider cell, with spin where they had it and values on 3×3. The meshes leave a change of under about 0.03 eV between the densities unresolved. A site has spin only where a moment is given. Nothing has spin–orbit coupling.", "check_against_measurements": "This method failed its check against measurements: r²SCAN missed 14 segregation and partition energies at silicides and germanides by 0.46 eV (root mean square), against 0.28 eV for guessing zero, though nearly all of those rest on one study each and about half weren't at equilibrium. Its shifts at the lowest site missed 22 measured changes in the effective barrier, mostly at unknown densities of dopant, by 0.26 eV, against 0.29 eV for guessing no change, and had the right sign for only 11 of the 15 that were 0.1 eV or more. No measurement tested the segregation energy from the semiconductor's interior, which site is lowest, the barriers themselves, or any value in HSE06 or at the lower density.", "numerical_checks": "In 24 cases at contacts, r²SCAN single points in VASP came within 0.08 eV of our DFT code's for one segregation energy each and any shift, and a finer k-mesh moved those by up to 0.04 eV. A longer search found no lower site for that energy but for a form of Se in Si that only a dense sheet can take. A slab thinner by a fifth moved four dopants' energies at one contact by up to 0.07 eV from the semiconductor's interior and 0.13 eV from the metal's.", "limits": "This is one ordered interface at 0 K, with one dopant atom in each cell. It has no steps, dislocations, vacancies, clusters or second phases, which can dominate a real sample, and nothing tests whether so much of the dopant would dissolve.", "interface": "Calculated figures here are r²SCAN's, unless another method is named. NiSi₂ (fluorite type, space group Fm-3m, with a = 5.39 Å before straining) is laid with its (111) face on Si(111), and its [1 0 −1] direction along the semiconductor's [1 0 −1]. The semiconductor has r²SCAN's own lattice, and the contact is strained to fit it, by +1.1% both along that direction and across it. That leaves it under a mean tension of 2.3 GPa, which a relaxed film lacks. That stress lowers a dopant's energy inside the contact by about 0.07 eV for each 5 Å³ that it adds, and does the opposite for one that shrinks the crystal. The Si ends in a plane of 4 Si. The next plane has 4 Si, and the one over it 4 Ni. The bonds from the semiconductor to the contact, up to 1.2 times the sum of the covalent radii, are 4 Si–Si of 2.34 Å. In type A the two crystals have the same orientation. Each Ni atom at the interface has seven Si neighbours. The slab has 29 Å of the semiconductor under 14 Å of the contact. The contact's far face is held on the strained crystal's sites, and is bare. Hydrogen closes every bond of the semiconductor's far face. The learned potential PET-MAD searched over where each crystal ends and how the two lie, with single atoms of Ni and Si added or removed, and r²SCAN relaxed 3 of its lowest structures. The lowest of those was taken. Short anneals with that potential then found no lower arrangement of the same atoms. The search may have missed a lower structure, and kept only abrupt ones, so any mixing or further reaction of the two crystals is left out. The structure wasn't compared with a measured one.", "definitions": "The segregation energy is that of the cell with Sb on the lowest site found at the interface, less that with it on the lowest found in one side's interior, both in place of Si. It is negative where the dopant prefers the interface, which reaches from about 4.5 Å under the boundary to 3.4 Å over it. The boundary is the height at which Si, below, meets NiSi₂. The energies in sites count from that lowest site at the interface. Every cell is neutral and has one dopant, so in an interior too the dopants form a sheet. Its carriers can pass to the other side, 1 to 2 nm away, so that reference isn't a bulk crystal's at a set Fermi level. The shift is the doped cell's barrier for electrons less the clean cell's, from the electrostatic potential at the deep atoms of each side, so that it includes any band bending in the first 1 to 2 nm. The barrier for holes changes by as much the other way. A barrier lies between the Fermi level and a band edge of bulk Si, and is negative where the Fermi level is in that band. Sb was also tried in place of Ni or as an interstitial, with DFT only where the potential put that near the lowest. Sites that replace different atoms are compared at the chemical potentials that the crystals Si and NiSi₂ set.", "warnings": ["Some of these results are doubtful; see the notes after them."], "dopant_density_in_1e14_per_cm2": 1.95, "segregation_energy_eV": {"from the interior of Si": {"r2SCAN": -0.56, "HSE06": -0.71}, "from the interior of NiSi₂": {"r2SCAN": -1.34, "HSE06": -1.31}}, "electron_barrier_shift_eV": {"r2SCAN": -0.26, "HSE06": -0.31}, "lowest_site_at_the_interface": {"relaxed_in": "r2SCAN", "place": "the first atomic layer of NiSi₂", "sort": "in place of Si", "height_over_the_boundary_A": 0.9, "neighbours": "3 Ni at 2.51 to 2.52 Å and 2 Si at 2.52 to 2.87 Å", "replaces_atom": 73}, "partition_energy_eV": {"inside NiSi₂ less inside Si": {"r2SCAN": 0.78, "HSE06": 0.6}}, "barriers_eV": {"r2SCAN": {"clean": {"for electrons": 0.53, "for holes": 0.25}, "doped": {"for electrons": 0.27, "for holes": 0.51}}, "HSE06": {"clean": {"for electrons": 0.71, "for holes": 0.44}, "doped": {"for electrons": 0.4, "for holes": 0.75}}}, "at_a_lower_density_in_r2SCAN": {"dopant_density_in_1e14_per_cm2": 0.49, "segregation_energy_eV": {"from the interior of Si": -0.36, "from the interior of NiSi₂": -1.3}, "electron_barrier_shift_eV": -0.06, "neighbours_at_the_interface": "4 Si at 2.51 to 2.86 Å and 3 Ni at 2.51 to 2.52 Å"}, "sites": [{"relaxed_in": "r2SCAN", "place": "the interior of Si", "sort": "in place of Si", "height_over_the_boundary_A": -14.5, "neighbours": "4 Si at 2.55 to 2.58 Å", "replaces_atom": 36, "counts_as_the_interface": false, "energy_eV": {"r2SCAN": 0.56, "HSE06": 0.71}, "raises_the_upper_ends_levels_against_the_lowers_by_eV": {"r2SCAN": 0.58}}, {"relaxed_in": "r2SCAN", "place": "the sixth atomic layer of Si", "sort": "in place of Si", "height_over_the_boundary_A": -8.2, "neighbours": "4 Si at 2.55 to 2.57 Å", "replaces_atom": 40, "counts_as_the_interface": false, "energy_eV": {"r2SCAN": 0.48}, "raises_the_upper_ends_levels_against_the_lowers_by_eV": {"r2SCAN": 0.53}}, {"relaxed_in": "r2SCAN", "place": "the third atomic layer of Si", "sort": "in place of Si", "height_over_the_boundary_A": -4.3, "neighbours": "4 Si at 2.55 to 2.58 Å", "replaces_atom": 70, "counts_as_the_interface": true, "energy_eV": {"r2SCAN": 0.33, "HSE06": 0.43}, "electron_barrier_shift_eV": {"r2SCAN": -0.53, "HSE06": -0.7}}, {"relaxed_in": "r2SCAN", "place": "the second atomic layer of Si", "sort": "in place of Si", "height_over_the_boundary_A": -2.0, "neighbours": "4 Si at 2.55 to 2.56 Å", "replaces_atom": 71, "counts_as_the_interface": true, "energy_eV": {"r2SCAN": 0.1}, "electron_barrier_shift_eV": {"r2SCAN": -0.53}}, {"relaxed_in": "r2SCAN", "place": "the first atomic layer of Si", "sort": "in place of Si", "height_over_the_boundary_A": -1.2, "neighbours": "4 Si at 2.54 Å", "replaces_atom": 72, "counts_as_the_interface": true, "energy_eV": {"r2SCAN": 0.09, "HSE06": 0.15}, "electron_barrier_shift_eV": {"r2SCAN": -0.52, "HSE06": -0.67}}, {"relaxed_in": "r2SCAN", "place": "the first atomic layer of NiSi₂", "sort": "in place of Si", "height_over_the_boundary_A": 0.9, "neighbours": "3 Ni at 2.51 to 2.52 Å and 2 Si at 2.52 to 2.87 Å", "replaces_atom": 73, "counts_as_the_interface": true, "energy_eV": {"r2SCAN": 0.0, "HSE06": 0.0}, "electron_barrier_shift_eV": {"r2SCAN": -0.26, "HSE06": -0.31}}, {"relaxed_in": "r2SCAN", "place": "the interior of NiSi₂", "sort": "in place of Si", "height_over_the_boundary_A": 7.3, "neighbours": "4 Ni at 2.46 to 2.47 Å and 6 Si at 2.80 to 2.82 Å", "replaces_atom": 92, "counts_as_the_interface": false, "energy_eV": {"r2SCAN": 1.34, "HSE06": 1.31}}, {"relaxed_in": "r2SCAN", "place": "the interior of NiSi₂", "sort": "in place of Si", "height_over_the_boundary_A": 8.8, "neighbours": "4 Ni at 2.45 to 2.47 Å and 6 Si at 2.80 to 2.83 Å", "replaces_atom": 115, "counts_as_the_interface": false, "energy_eV": {"r2SCAN": 1.36}}], "change_in_an_electrons_potential_energy": {"about": "In r²SCAN, with the dopant on that lowest site: the median over the other atoms in slices of 4 Å, against the deep atoms of Si.", "height_over_the_boundary_A": [-30, -27, -22, -17, -14, -10, -6, -2, 2, 6, 10, 14], "eV": [0.0, 0.0, 0.0, 0.0, 0.0, 0.0, -0.02, -0.04, 0.17, 0.24, 0.26, 0.26]}, "structures": {"about": "Cartesian positions in Å, both relaxed in r²SCAN. The doped one has the lowest site at the interface, and began from PET-MAD's relaxed structure. Atoms count from 1.", "cell": [[7.6993, 0.0, 0.0], [-3.8496, 6.6678, 0.0], [0.0, 0.0, 59.6805]], "boundary_z": 38.21, "held_atoms": [1, 2, 8, 9, 15, 16, 22, 23, 29, 30, 31, 32, 117, 119, 120, 125, 127, 128, 133, 135, 136, 141, 143, 144], "clean": ["Si -1.917 3.330 7.995", "Si 0.008 4.442 8.755", "Si 0.009 4.441 11.109", "Si 1.934 5.553 11.896", "Si 1.935 5.552 14.252", "Si -3.840 6.664 15.038", "Si -3.839 6.663 17.395", "Si -3.842 6.665 7.995", "Si 1.932 1.108 8.755", "Si 1.934 1.107 11.109", "Si 3.859 2.219 11.896", "Si 3.860 2.219 14.252", "Si -1.915 3.330 15.038", "Si -1.914 3.330 17.395", "Si 1.932 3.331 7.995", "Si 3.857 4.442 8.754", "Si 3.859 4.441 11.109", "Si -1.916 5.553 11.896", "Si -1.915 5.552 14.252", "Si 0.010 6.664 15.038", "Si 0.011 6.664 17.395", "Si 0.008 6.664 7.995", "Si 5.782 1.108 8.755", "Si 5.784 1.107 11.109", "Si 0.009 2.219 11.896", "Si 0.010 2.218 14.252", "Si 1.935 3.330 15.038", "Si 1.936 3.330 17.395", "H -1.917 3.330 6.500", "H -3.842 6.665 6.500", "H 1.932 3.330 6.500", "H 0.008 6.664 6.500", "Si 1.935 1.107 18.181", "Si 1.936 1.107 20.538", "Si 3.861 2.218 21.324", "Si 3.862 2.218 23.681", "Si -1.913 3.329 24.467", "Si -1.912 3.329 26.825", "Si 0.013 4.441 27.611", "Si 0.014 4.440 29.968", "Si 1.938 5.552 30.753", "Si 0.011 4.441 18.181", "Si 0.012 4.441 20.538", "Si 1.936 5.552 21.324", "Si 1.937 5.552 23.681", "Si -3.837 6.663 24.467", "Si -3.837 6.663 26.825", "Si 1.937 1.107 27.610", "Si 1.939 1.106 29.968", "Si 3.863 2.218 30.753", "Si 5.785 1.107 18.181", "Si 5.786 1.107 20.538", "Si 0.011 2.218 21.324", "Si 0.012 2.218 23.681", "Si 1.937 3.329 24.467", "Si 1.938 3.329 26.825", "Si 3.862 4.441 27.610", "Si 3.863 4.440 29.968", "Si -1.912 5.552 30.753", "Si 3.860 4.441 18.181", "Si 3.861 4.441 20.538", "Si -1.914 5.552 21.324", "Si -1.912 5.552 23.681", "Si 0.012 6.663 24.467", "Si 0.013 6.663 26.825", "Si 5.787 1.107 27.610", "Si 5.788 1.106 29.968", "Si 0.013 2.218 30.753", "Si 1.939 5.551 33.111", "Si -3.836 6.663 33.896", "Si -3.832 6.661 36.256", "Si 1.942 1.105 37.035", "Si 1.973 1.087 39.379", "Si 3.864 2.217 33.111", "Si -1.912 3.329 33.896", "Si -1.907 3.327 36.256", "Si 0.017 4.439 37.035", "Si 0.048 4.421 39.379", "Si -1.911 5.551 33.111", "Si 0.013 6.663 33.896", "Si 0.018 6.661 36.256", "Si 5.791 1.105 37.035", "Si 5.822 1.087 39.379", "Si 0.014 2.218 33.111", "Si 1.938 3.329 33.896", "Si 1.943 3.327 36.256", "Si 3.866 4.439 37.035", "Ni -1.877 5.532 40.201", "Si -1.860 5.523 42.435", "Si 1.974 3.309 40.756", "Ni -3.786 6.634 43.185", "Si -3.802 6.644 45.497", "Si 0.060 4.414 43.909", "Ni 0.047 2.198 40.202", "Si 0.064 2.189 42.435", "Si 0.049 6.643 40.756", "Ni -1.861 3.300 43.185", "Si -1.877 3.310 45.497", "Si 1.985 1.080 43.909", "Ni 1.972 5.532 40.202", "Si 1.989 5.523 42.435", "Si -1.876 3.309 40.756", "Ni 0.064 6.634 43.185", "Si 0.048 6.644 45.497", "Si 3.910 4.414 43.909", "Ni 3.897 2.198 40.201", "Si 3.914 2.189 42.435", "Si -3.801 6.642 40.756", "Ni 1.989 3.301 43.185", "Si 1.973 3.310 45.497", "Si 5.835 1.080 43.909", "Si 3.898 4.421 39.379", "Ni 5.818 1.090 46.246", "Si 5.796 1.103 48.575", "Si -1.885 5.537 47.013", "Ni 3.867 2.217 49.332", "Si 3.862 2.220 51.662", "Si -3.835 6.663 50.129", "Ni 1.937 3.331 52.422", "Si 5.787 1.108 53.181", "Ni 3.893 4.424 46.246", "Si 3.871 4.437 48.575", "Si 0.040 2.203 47.013", "Ni 1.942 5.551 49.332", "Si 1.937 5.554 51.662", "Si -1.910 3.330 50.129", "Ni 0.012 6.665 52.422", "Si 3.862 4.442 53.181", "Ni 1.968 1.090 46.246", "Si 1.947 1.103 48.575", "Si 1.964 5.537 47.013", "Ni 0.017 2.217 49.332", "Si 0.013 2.220 51.662", "Si 0.015 6.663 50.129", "Ni -1.912 3.331 52.422", "Si 1.937 1.108 53.181", "Ni 0.044 4.424 46.246", "Si 0.022 4.437 48.575", "Si 3.889 2.203 47.013", "Ni -1.908 5.551 49.332", "Si -1.912 5.554 51.662", "Si 1.940 3.330 50.129", "Ni -3.837 6.665 52.422", "Si 0.012 4.442 53.181"], "doped": ["Si -1.917 3.330 7.777", "Si 0.008 4.442 8.537", "Si 0.015 4.438 10.893", "Si 1.940 5.549 11.681", "Si 1.945 5.546 14.039", "Si -3.829 6.657 14.827", "Si -3.824 6.655 17.186", "Si -3.842 6.665 7.777", "Si 1.932 1.108 8.537", "Si 1.939 1.104 10.893", "Si 3.865 2.215 11.682", "Si 3.870 2.212 14.040", "Si -1.904 3.323 14.828", "Si -1.899 3.321 17.187", "Si 1.932 3.331 7.778", "Si 3.857 4.442 8.537", "Si 3.864 4.438 10.893", "Si -1.910 5.549 11.682", "Si -1.904 5.546 14.040", "Si 0.021 6.657 14.827", "Si 0.026 6.655 17.186", "Si 0.008 6.664 7.778", "Si 5.782 1.108 8.537", "Si 5.789 1.104 10.893", "Si 0.015 2.215 11.682", "Si 0.020 2.212 14.040", "Si 1.946 3.324 14.827", "Si 1.951 3.321 17.186", "H -1.917 3.330 6.282", "H -3.842 6.665 6.282", "H 1.932 3.330 6.283", "H 0.008 6.664 6.283", "Si 1.951 1.098 17.972", "Si 1.957 1.095 20.330", "Si 3.881 2.206 21.120", "Si 3.886 2.202 23.478", "Si -1.886 3.314 24.258", "Si -1.881 3.312 26.613", "Si 0.039 4.421 27.409", "Si 0.042 4.416 29.767", "Si 1.975 5.531 30.514", "Si 0.027 4.432 17.975", "Si 0.033 4.429 20.334", "Si 1.957 5.540 21.124", "Si 1.963 5.537 23.485", "Si -3.810 6.649 24.271", "Si -3.805 6.647 26.631", "Si 1.968 1.090 27.427", "Si 1.974 1.087 29.792", "Si 3.903 2.199 30.576", "Si 5.801 1.098 17.975", "Si 5.807 1.095 20.334", "Si 0.034 2.206 21.120", "Si 0.040 2.202 23.478", "Si 1.963 3.313 24.271", "Si 1.968 3.311 26.631", "Si 3.898 4.421 27.409", "Si 3.907 4.416 29.767", "Si -1.875 5.528 30.576", "Si 3.876 4.432 17.975", "Si 3.881 4.429 20.334", "Si -1.892 5.541 21.120", "Si -1.887 5.539 23.478", "Si 0.037 6.649 24.271", "Si 0.041 6.647 26.631", "Si 5.818 1.095 27.410", "Si 5.824 1.095 29.767", "Si 0.046 2.200 30.576", "Si 1.981 5.527 32.854", "Si -3.819 6.625 33.690", "Si -3.849 6.602 36.050", "Si 1.985 1.080 36.523", "Sb 2.001 1.069 39.042", "Si 3.911 2.198 32.942", "Si -1.870 3.306 33.758", "Si -1.865 3.303 36.134", "Si 0.054 4.411 36.946", "Si 0.079 4.405 39.327", "Si -1.869 5.522 32.942", "Si 0.082 6.625 33.690", "Si 0.121 6.603 36.050", "Si 5.836 1.088 36.946", "Si 5.851 1.066 39.327", "Si 0.049 2.198 32.942", "Si 1.980 3.334 33.690", "Si 1.984 3.371 36.050", "Si 3.916 4.410 36.947", "Ni -1.848 5.490 40.178", "Si -1.850 5.527 42.417", "Si 2.004 3.327 40.811", "Ni -3.780 6.626 43.199", "Si -3.805 6.645 45.505", "Si 0.067 4.405 43.910", "Ni 0.059 2.191 40.177", "Si 0.083 2.178 42.415", "Si 0.111 6.605 40.809", "Ni -1.850 3.294 43.153", "Si -1.879 3.311 45.483", "Si 1.997 1.073 43.913", "Ni 2.002 5.513 40.177", "Si 1.999 5.517 42.433", "Si -1.845 3.289 40.728", "Ni 0.080 6.625 43.199", "Si 0.047 6.644 45.505", "Si 3.926 4.405 43.910", "Ni 3.946 2.191 40.177", "Si 3.915 2.178 42.416", "Si -3.803 6.605 40.810", "Ni 1.999 3.300 43.200", "Si 1.970 3.313 45.506", "Si 5.847 1.079 43.909", "Si 3.922 4.405 39.328", "Ni 5.816 1.096 46.245", "Si 5.790 1.109 48.576", "Si -1.886 5.538 47.012", "Ni 3.860 2.221 49.332", "Si 3.862 2.220 51.662", "Si -3.840 6.666 50.129", "Ni 1.937 3.331 52.422", "Si 5.787 1.108 53.181", "Ni 3.897 4.422 46.246", "Si 3.867 4.440 48.575", "Si 0.039 2.204 47.012", "Ni 1.936 5.555 49.327", "Si 1.937 5.554 51.662", "Si -1.914 3.332 50.130", "Ni 0.012 6.665 52.422", "Si 3.862 4.442 53.181", "Ni 1.967 1.091 46.247", "Si 1.940 1.107 48.578", "Si 1.964 5.537 47.007", "Ni 0.012 2.220 49.332", "Si 0.013 2.220 51.662", "Si 0.011 6.666 50.129", "Ni -1.912 3.331 52.422", "Si 1.937 1.108 53.181", "Ni 0.037 4.423 46.245", "Si 0.013 4.440 48.576", "Si 3.889 2.204 47.012", "Ni -1.914 5.555 49.332", "Si -1.912 5.554 51.662", "Si 1.935 3.333 50.129", "Ni -3.837 6.665 52.422", "Si 0.012 4.442 53.181"]}, "notes_on_the_results": {"warnings": ["In r²SCAN a site in the first atomic layer of Si is only 0.09 eV over the interface's lowest and gives a shift of −0.52 eV, so the shift hangs on which is taken.", "In r²SCAN a site in the second atomic layer of Si is only 0.10 eV over the interface's lowest and gives a shift of −0.53 eV, so the shift hangs on which is taken.", "On some of the other sites r²SCAN's Fermi level reaches a band edge, which limits their shifts.", "In r²SCAN the segregation energy from Si changes by +0.20 eV at the lower density, so the main value isn't a lone dopant's."]}, "run_times": ["r²SCAN relaxation in our DFT code, 17 runs (144 atoms): 122 to 369 s each on 16 vCPUs (AMD EPYC).", "search of the dopant's sites with the learned potential PET-MAD (144 atoms): 649 s on 16 vCPUs (AMD EPYC).", "r²SCAN single point in our DFT code, 24 runs (144 atoms): 96 to 777 s each on 16 vCPUs (AMD EPYC, Intel Xeon).", "HSE06 single point in our DFT code, 12 runs (144 atoms): 195 to 512 s each on 32 vCPUs (AMD EPYC).", "r²SCAN relaxation in our DFT code, 4 runs (576 atoms): 943 to 1,501 s each on 60 vCPUs (AMD EPYC, Intel Xeon).", "r²SCAN single point in our DFT code, 4 runs (576 atoms): 638 to 1,854 s each on 60 vCPUs (AMD EPYC, Intel Xeon).", "run in our DFT code that needed a larger machine (576 atoms): 4,556 s on 60 vCPUs (Intel Xeon).", "r²SCAN band edges of a bulk crystal in our DFT code, 2 runs (2 atoms): 5 s each on 16 vCPUs (AMD EPYC).", "HSE06 band edges of a bulk crystal in our DFT code (2 atoms): 7 s on 16 vCPUs (AMD EPYC)."]}